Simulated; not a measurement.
{"material": "amorphous SiO₂/largely crystalline HfO₂ with an oxide layer of 75% Mg and 25% V", "family": "dipole layers between amorphous silica and largely crystalline hafnia", "design": {"dopant": "V", "codopant": "Mg", "share": 75}, "added_cations_1e14_per_cm2": {"Mg": 5.44, "V": 1.81}, "method": "Learned potentials made this structure. NEP89 quenched the two films, and PET-MAD relaxed them, and then, with every mass set to 25 u, melted the middle of the stack at 5000 K, held it at 3200 K for 4.5 ps, cooled it to 1400 K in 9 ps and then to 100 K, and relaxed it. r²SCAN at 500 eV (PAW, Γ point, dipole correction) then relaxed it for up to 12 steps, towards 0.12 eV/Å. Atoms tagged 0 stayed where the potentials put them, and those tagged 2 moved as one body. The undoped stacks' and crystalline oxides' values were calculated beforehand in the DFT code, with the same PAW files. A threshold shift is the vacuum step of a blank, which is the same stack with a layer of HfO₂, less this stack's.", "check_against_measurements": "This method missed its check: for six elements, differences between mean shifts were 0.32 V off, where 0.25 was allowed and predicting no change gives 0.44. That supports a large change's direction, and not its size. The other quantities are unchecked. No measured shift was compared for V.", "limits": "There is no silicon channel, gate metal or fixed charge, and the layer was put at the interface by hand. The potentials have no explicit long-range electrostatics. PET-MAD's energies favour large dipoles more than r²SCAN's do, so it probably exaggerates differences between layers. The slab's free faces can set its gap. The melt's height is fixed by an assumed volume for each oxide, which the added thickness mostly repeats.", "note": "This is one small glass. Its step scatters from glass to glass by 0.6 to 1.2 V, depending on the layer, so only the mean of many is a prediction. A state's shares are as the DFT code divides it among the atoms, and another division would give other shares.", "zero_of_the_shifts": "The blank only adds HfO₂ to HfO₂, which should shift nothing, yet its vacuum step lies 0.26 ± 0.05 V from that of the stack with no layer, for an unknown cause. So the zero of these shifts is unsure by about that much, and those from the blank were mostly more negative than the measured ones.", "threshold_shift_of_all_cells_V": {"mean": -0.298, "standard_error": 0.081, "cells": 127, "mean_from_the_stack_with_no_layer": -0.029}, "r2SCAN": {"vacuum_step_hafnia_less_silica_eV": -0.891, "slab_gap_eV": 2.614, "highest_filled_state_shares": {"O": 0.95, "Si": 0.0, "Hf": 0.02, "Mg": 0.02, "V": 0.01}, "lowest_empty_state_shares": {"O": 0.28, "Si": 0.0, "Hf": 0.03, "Mg": 0.01, "V": 0.68}, "threshold_shift_V": -0.702, "largest_force_left_eV_per_angstrom": 0.097, "dopants": {"Mg": {"effective_coordination_number": 4.69, "oxygen_bond_angstrom": 2.038, "share_of_its_oxygens_on_Si": 0.28, "share_of_its_oxygens_on_Hf": 0.68}, "V": {"effective_coordination_number": 3.67, "oxygen_bond_angstrom": 1.736, "share_of_its_oxygens_on_Si": 0.11, "share_of_its_oxygens_on_Hf": 0.56}}, "Si_O_Si_bridges": 43, "oxygens_on_one_Si": 10, "O_O_bonds": 0}, "structure_from_the_learned_potentials": {"cell_angstrom": [10.5, 10.5, 29.0], "elements": "O O O Si O O Si O O Si Si Si O O Si Si O Si O Si O Si Si Si O O Si O Si O O O Si Si O O Si O O Si O O Si O O O O O O O O O O Si O Si Si O O Si O O O O O O O O Si O O O O O O O Hf Hf Hf Hf Hf Hf O Hf O Hf O O O O Hf O Hf O O O Hf O O Hf O O O O O O Hf Hf O O O O Hf Hf O O O O O O O O O O Hf O O O O O Hf Hf Hf Hf O Hf O Hf O O O O O Hf O O O O Mg V O O O V Mg O O Mg Mg Mg Mg O O", "tags": "1001000010000011101111011111001000101000010000101111001100011000011101012112222121111112122211222211221111112121212121112122212122112222121212211111111111111111111", "positions_angstrom": [[0.488, 0.289, 12.401], [1.394, 6.51, 7.68], [8.62, 4.161, 5.423], [0.071, 7.682, 11.427], [8.257, 10.079, 8.962], [5.277, 7.773, 5.894], [3.845, 8.242, 6.462], [9.301, 0.424, 6.861], [5.368, 8.16, 10.512], [4.896, 7.31, 9.173], [1.675, 0.043, 9.048], [8.517, 4.153, 8.551], [9.757, 8.275, 7.594], [2.667, 0.768, 8.011], [7.564, 0.694, 10.046], [5.646, 1.931, 11.54], [2.447, 3.76, 16.086], [6.628, 7.547, 6.748], [4.479, 6.025, 10.128], [1.822, 10.034, 11.912], [3.108, 10.143, 12.864], [3.904, 4.397, 15.77], [4.367, 3.67, 6.465], [4.47, 6.874, 14.398], [8.755, 0.851, 11.178], [6.512, 3.288, 11.713], [7.516, 4.557, 11.577], [9.462, 8.866, 11.446], [2.022, 5.938, 6.297], [6.277, 7.185, 8.315], [6.778, 2.056, 9.414], [3.202, 4.806, 6.331], [3.911, 0.792, 7.001], [8.727, 9.536, 7.512], [4.454, 2.28, 10.438], [3.847, 7.892, 8.066], [9.423, 10.302, 12.241], [3.892, 2.138, 6.043], [4.679, 3.568, 8.055], [0.535, 7.675, 8.4], [0.061, 2.708, 6.591], [6.63, 5.934, 11.725], [7.195, 4.681, 6.093], [7.486, 8.92, 6.68], [1.434, 8.998, 8.644], [0.747, 5.16, 5.581], [8.526, 4.472, 12.848], [3.81, 9.864, 6.22], [0.144, 7.122, 9.9], [6.324, 0.478, 11.155], [3.88, 5.638, 16.934], [0.084, 3.788, 14.186], [7.202, 4.192, 7.631], [10.064, 4.243, 6.242], [5.125, 3.39, 15.656], [5.285, 6.772, 11.421], [5.148, 2.332, 8.983], [7.341, 6.294, 6.032], [0.371, 0.977, 8.847], [3.64, 0.954, 13.639], [2.292, 0.134, 10.506], [2.702, 7.331, 5.708], [9.688, 4.899, 7.694], [8.979, 2.593, 8.667], [5.714, 4.137, 5.615], [5.83, 7.155, 15.187], [4.937, 1.692, 12.998], [8.228, 4.645, 10.081], [9.943, 1.676, 7.716], [4.534, 7.14, 12.79], [5.21, 1.019, 7.996], [1.539, 8.426, 11.848], [9.934, 0.87, 23.577], [8.135, 3.353, 18.416], [5.618, 1.763, 19.734], [1.185, 3.263, 21.561], [2.937, 4.68, 22.043], [1.185, 2.017, 23.149], [8.191, 7.262, 23.152], [1.944, 6.524, 16.891], [6.437, 4.681, 22.042], [8.179, 5.288, 19.139], [0.93, 9.19, 14.974], [8.351, 9.26, 19.0], [1.135, 5.319, 18.166], [8.839, 1.669, 17.367], [3.245, 7.813, 14.994], [8.196, 8.511, 21.57], [8.334, 0.747, 19.05], [1.186, 5.79, 21.762], [9.938, 9.926, 22.055], [1.188, 8.512, 21.569], [1.22, 3.754, 19.373], [9.95, 4.608, 19.985], [9.941, 8.558, 23.532], [2.936, 8.56, 23.525], [8.186, 2.015, 23.147], [2.934, 3.313, 23.518], [4.23, 0.407, 15.039], [7.193, 7.259, 16.649], [9.935, 3.311, 23.523], [4.686, 0.542, 21.759], [10.312, 9.602, 19.755], [7.623, 2.097, 13.9], [2.774, 2.009, 19.269], [7.758, 9.165, 17.02], [4.793, 5.766, 18.808], [1.203, 2.506, 15.211], [4.688, 5.794, 21.754], [3.139, 4.476, 19.941], [6.434, 3.311, 23.513], [8.562, 7.164, 18.579], [2.934, 9.928, 22.052], [2.867, 9.653, 16.059], [2.941, 6.117, 23.571], [6.476, 9.554, 19.901], [8.188, 0.538, 21.763], [0.933, 6.309, 15.301], [7.086, 1.669, 16.574], [0.295, 2.156, 18.516], [2.936, 0.872, 23.574], [3.907, 5.343, 14.44], [1.184, 0.54, 21.764], [4.684, 3.268, 21.559], [6.436, 9.929, 22.051], [8.193, 4.171, 15.526], [6.438, 6.118, 23.57], [5.723, 7.495, 18.301], [8.192, 3.263, 21.561], [8.189, 5.791, 21.759], [9.521, 9.298, 15.487], [4.62, 8.926, 19.248], [4.685, 2.018, 23.143], [4.689, 7.264, 23.149], [9.937, 6.116, 23.575], [9.938, 4.678, 22.047], [9.773, 1.876, 15.519], [1.188, 7.263, 23.154], [6.392, 5.023, 20.004], [6.439, 8.56, 23.523], [2.73, 9.821, 19.836], [4.687, 8.516, 21.567], [6.434, 0.871, 23.572], [1.164, 0.318, 18.537], [2.402, 1.947, 13.784], [3.419, 7.17, 19.34], [4.171, 9.645, 17.483], [8.873, 10.059, 13.746], [6.596, 3.568, 16.98], [4.302, 2.762, 19.621], [6.85, 5.439, 17.503], [1.865, 0.809, 16.656], [1.682, 8.432, 17.566], [8.771, 3.209, 14.319], [1.614, 8.121, 19.671], [9.99, 10.321, 17.277], [0.003, 6.723, 12.693], [5.949, 1.666, 15.014], [7.553, 2.169, 19.982], [1.478, 7.591, 13.896], [9.803, 5.768, 14.257], [4.871, 3.67, 18.287], [8.845, 7.38, 15.405]]}, "structure_after_r2SCAN": {"cell_angstrom": [10.5, 10.5, 29.0], "elements": "O O O Si O O Si O O Si Si Si O O Si Si O Si O Si O Si Si Si O O Si O Si O O O Si Si O O Si O O Si O O Si O O O O O O O O O O Si O Si Si O O Si O O O O O O O O Si O O O O O O O Hf Hf Hf Hf Hf Hf O Hf O Hf O O O O Hf O Hf O O O Hf O O Hf O O O O O O Hf Hf O O O O Hf Hf O O O O O O O O O O Hf O O O O O Hf Hf Hf Hf O Hf O Hf O O O O O Hf O O O O Mg V O O O V Mg O O Mg Mg Mg Mg O O", "tags": "1001000010000011101111011111001000101000010000101111001100011000011101012112222121111112122211222211221111112121212121112122212122112222121212211111111111111111111", "positions_angstrom": [[0.424, 0.217, 12.393], [1.394, 6.51, 7.68], [8.62, 4.161, 5.423], [-0.001, 7.644, 11.366], [8.257, 10.079, 8.962], [5.277, 7.773, 5.894], [3.845, 8.242, 6.462], [9.301, 0.424, 6.861], [5.365, 8.157, 10.507], [4.896, 7.31, 9.173], [1.675, 0.043, 9.048], [8.517, 4.153, 8.551], [9.757, 8.275, 7.594], [2.667, 0.768, 8.011], [7.559, 0.703, 10.021], [5.628, 1.906, 11.506], [2.361, 3.618, 15.933], [6.628, 7.547, 6.748], [4.469, 6.019, 10.098], [1.759, 9.969, 11.898], [3.044, 10.029, 12.862], [3.791, 4.303, 15.617], [4.367, 3.67, 6.465], [4.35, 6.786, 14.306], [8.746, 0.853, 11.148], [6.438, 3.297, 11.667], [7.464, 4.554, 11.558], [9.405, 8.839, 11.362], [2.022, 5.938, 6.297], [6.277, 7.185, 8.315], [6.778, 2.069, 9.399], [3.202, 4.806, 6.331], [3.911, 0.792, 7.001], [8.727, 9.536, 7.512], [4.428, 2.248, 10.414], [3.847, 7.892, 8.066], [9.359, 10.254, 12.19], [3.892, 2.138, 6.043], [4.679, 3.568, 8.055], [0.535, 7.675, 8.4], [0.061, 2.708, 6.591], [6.591, 5.936, 11.722], [7.195, 4.681, 6.093], [7.486, 8.92, 6.68], [1.434, 8.998, 8.644], [0.747, 5.16, 5.581], [8.464, 4.459, 12.824], [3.81, 9.864, 6.22], [0.104, 7.074, 9.854], [6.312, 0.459, 11.102], [3.745, 5.542, 16.778], [0.02, 3.686, 14.064], [7.202, 4.192, 7.631], [10.064, 4.243, 6.242], [5.042, 3.334, 15.494], [5.248, 6.763, 11.398], [5.148, 2.332, 8.983], [7.341, 6.294, 6.032], [0.371, 0.977, 8.847], [3.589, 0.882, 13.56], [2.256, 0.121, 10.522], [2.702, 7.331, 5.708], [9.688, 4.899, 7.694], [8.979, 2.593, 8.667], [5.714, 4.137, 5.615], [5.715, 7.057, 15.079], [4.902, 1.603, 12.936], [8.2, 4.644, 10.074], [9.943, 1.676, 7.716], [4.422, 7.122, 12.717], [5.21, 1.019, 7.996], [1.467, 8.37, 11.778], [9.778, 0.789, 23.405], [7.998, 3.258, 18.291], [5.461, 1.67, 19.568], [1.029, 3.182, 21.389], [2.781, 4.599, 21.87], [1.028, 1.937, 22.977], [8.034, 7.181, 22.98], [1.829, 6.476, 16.763], [6.281, 4.6, 21.87], [8.027, 5.192, 18.991], [0.802, 9.078, 14.834], [8.191, 9.169, 18.862], [1.023, 5.218, 17.988], [8.733, 1.599, 17.229], [3.124, 7.706, 14.927], [8.04, 8.431, 21.398], [8.176, 0.651, 18.875], [1.03, 5.71, 21.59], [9.781, 9.846, 21.883], [1.032, 8.431, 21.397], [1.071, 3.667, 19.202], [9.817, 4.54, 19.814], [9.784, 8.478, 23.359], [2.78, 8.48, 23.353], [8.03, 1.934, 22.975], [2.778, 3.232, 23.345], [4.157, 0.366, 14.974], [7.09, 7.161, 16.526], [9.779, 3.23, 23.35], [4.529, 0.461, 21.586], [10.152, 9.538, 19.613], [7.555, 2.048, 13.739], [2.626, 1.919, 19.103], [7.631, 9.065, 16.882], [4.64, 5.669, 18.654], [1.128, 2.372, 15.057], [4.532, 5.714, 21.582], [3.002, 4.381, 19.767], [6.278, 3.231, 23.341], [8.419, 7.074, 18.439], [2.778, 9.848, 21.879], [2.75, 9.59, 15.905], [2.785, 6.037, 23.398], [6.32, 9.475, 19.74], [8.032, 0.458, 21.591], [0.822, 6.195, 15.192], [6.989, 1.587, 16.419], [0.154, 2.07, 18.362], [2.78, 0.791, 23.401], [3.778, 5.259, 14.289], [1.028, 0.459, 21.592], [4.527, 3.188, 21.386], [6.279, 9.849, 21.878], [8.153, 4.067, 15.468], [6.282, 6.038, 23.397], [5.581, 7.394, 18.163], [8.036, 3.182, 21.389], [8.032, 5.711, 21.586], [9.405, 9.189, 15.382], [4.476, 8.825, 19.095], [4.528, 1.937, 22.971], [4.533, 7.184, 22.976], [9.78, 6.036, 23.402], [9.781, 4.597, 21.874], [9.68, 1.774, 15.369], [1.032, 7.182, 22.981], [6.235, 4.94, 19.842], [6.283, 8.48, 23.35], [2.573, 9.73, 19.678], [4.531, 8.436, 21.394], [6.277, 0.791, 23.399], [1.024, 0.213, 18.385], [2.353, 1.882, 13.619], [3.25, 7.072, 19.157], [4.018, 9.544, 17.341], [8.746, 9.979, 13.658], [6.474, 3.465, 16.854], [4.15, 2.675, 19.452], [6.726, 5.337, 17.353], [1.735, 0.725, 16.493], [1.52, 8.39, 17.424], [8.72, 3.112, 14.247], [1.468, 8.032, 19.51], [9.859, 10.243, 17.128], [-0.095, 6.667, 12.608], [5.884, 1.607, 14.865], [7.402, 2.058, 19.828], [1.37, 7.473, 13.801], [9.683, 5.677, 14.139], [4.737, 3.58, 18.119], [8.732, 7.27, 15.278]]}, "run_times": ["melt and quench of 2 cells with the learned potential PET-MAD, 64 runs (163 atoms): 3,228 to 6,364 s each on 4 vCPUs (AMD EPYC, Intel Xeon).", "r²SCAN relaxation, 128 runs (163 atoms): 107 to 753 s each on 16 vCPUs (AMD EPYC, Intel Xeon).", "HSE06 single point, 4 runs (163 atoms): 547 to 902 s each on 16 vCPUs (AMD EPYC, Intel Xeon)."]}